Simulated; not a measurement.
{"formula": "Na(CH4ON2)Cl·H2O", "space_group": "C2", "property": "relaxed structure and formation energy", "method": {"name": "r²SCAN+rVV10", "program": "dft", "known_error": "On molecular and organic crystals with hydrogen in our tests, none with a Hubbard U, it put 14 formation energies 0.1 eV per atom below their measured enthalpies, and made volumes 5% too small, on average. Its competing phases and elements may have used one too. Put on one zero, their energies agreed within 0.13 meV per atom in nine of ten, but about one magnetic run in fifty ended in another state."}, "notes": ["The hull is built from a list of measured and predicted phases of these elements, in the same method. Most of those were relaxed by a learned potential and then loosely by DFT, which in a few left the potential's cell as it was.", "The formation energy leaves out zero-point energy, which matters with so much hydrogen, and in our tests those of compounds rich in N–H bonds lay 0.06 to 0.19 eV per atom below their measured enthalpies.", "A label such as O1 counts that element's sites, in the structure's order.", "Another structure of this formula may hold other molecules, as an isomer does, and then isn't a form of the same compound.", "The gap in r²SCAN+rVV10 is typically 20 to 30% too narrow, by our tests."], "structure": {"cell": {"a": 18.275, "b": 5.074, "c": 6.353, "beta": 109.27}, "sites": [["Na", "4c", 0, 0, 0.2379], ["C", "4c", 0.1622, 0.7943, 0.1704], ["O", "2a", 0, 0.3517, 0], ["O", "2b", 0, 0.6836, 0.5], ["O", "4c", 0.0895, 0.8001, 0.0839], ["N", "4c", 0.1976, 0.6233, 0.3338], ["N", "4c", 0.2073, 0.963, 0.105], ["H", "4c", 0.0433, 0.4763, 0.0413], ["H", "4c", 0.0441, 0.563, 0.5461], ["H", "4c", 0.165, 0.4971, 0.389], ["H", "4c", 0.1823, 0.0683, 0.9642], ["H", "4c", 0.2559, 0.6006, 0.3861], ["H", "4c", 0.2343, 0.4527, 0.8289], ["Cl", "4c", 0.117, 0.2161, 0.6066]], "relaxed_in": "r²SCAN+rVV10", "before_relaxation": {"source": "a measured one from the Crystallography Open Database", "space_group": "C2", "cell": {"a": 18.506, "b": 5.236, "c": 6.485, "beta": 110.36}, "sites": [["Na", "4c", 0.001, 0, 0.2418], ["C", "4c", 0.1603, 0.7862, 0.1644], ["O", "2a", 0, 0.3413, 0], ["O", "2b", 0, 0.6882, 0.5], ["O", "4c", 0.0883, 0.7994, 0.0855], ["N", "4c", 0.1958, 0.6246, 0.3288], ["N", "4c", 0.205, 0.929, 0.0905], ["H", "4c", 0.0372, 0.4388, 0.0322], ["H", "4c", 0.0372, 0.5949, 0.5552], ["H", "4c", 0.1691, 0.5276, 0.382], ["H", "4c", 0.1848, 0.0352, 0.985], ["H", "4c", 0.2453, 0.6178, 0.381], ["H", "4c", 0.2457, 0.4156, 0.852], ["Cl", "4c", 0.1165, 0.2255, 0.6107]]}}, "values": {"formation_energy_eV_per_atom": -0.928, "energy_above_hull_meV_per_atom": 20, "cohesive_energy_eV_per_atom": 3.96, "band_gap_eV": 5.51, "gap_is_direct": false, "least_direct_gap_eV": 5.69, "density_g_per_cm3": 1.63, "volume_Å3_per_atom": 10.69, "magnetic_order": "none", "dimensions_of_bonding": 1, "is_polar": true, "nearest_neighbours_Å": {"O–H": 0.98, "N–H": 1.01, "C–O": 1.26, "H–Cl": 2.16, "Na–O": 2.31}, "neighbours": {"Na": "4 O at 2.31 to 2.39 Å and 2 Cl at 2.82 and 2.85 Å [NaO₄Cl₂ octahedron, angles 81 to 99°]", "C": "1 O at 1.26 Å and 2 N at 1.34 and 1.35 Å", "O1 and O2": "2 H at 0.98 Å (99 to 102° apart) and 2 Na at 2.31 to 2.34 Å (Na–O–Na 81 to 92°)", "O3": "1 C at 1.26 Å and 2 Na at 2.38 and 2.39 Å", "N1 and N2": "2 H at 1.01 Å (119 to 120° apart) and 1 C at 1.34 to 1.35 Å", "H1": "1 O at 0.98 Å, facing 1 O at 1.83 Å (O–H···O 156°)", "H2": "1 O at 0.98 Å, facing 1 Cl at 2.16 Å (O–H···Cl 164°)", "H3, H4, H5 and H6": "1 N at 1.01 Å, facing 1 Cl at 2.32 to 2.46 Å (N–H···Cl 150 to 167°)", "Cl": "1 H at 2.16 Å (bonded to another atom) and 2 Na at 2.82 and 2.85 Å (Na–Cl–Na 72°)"}, "shortest_distances_of_other_pairs_Å": {"Na–Na": 3.02}, "lowest_mixture_of_other_formulas": [{"formula": "NH4CH2O2N", "space_group": "Ibam", "share_of_atoms": 0.846, "formation_energy_eV_per_atom": -0.731, "structure_is_from": "the Materials Project"}, {"formula": "NaCl", "space_group": "Fm-3m", "share_of_atoms": 0.154, "formation_energy_eV_per_atom": -2.147, "structure_is_from": "the Materials Project"}], "energy_above_that_mixture_meV_per_atom": 20}, "measured": ["Measured at 293 K: a = 18.506 Å, b = 5.236 Å, c = 6.485 Å and β = 110.36° (Müller et al., Acta Crystallographica C, 2008; COD 2016711). The relaxed volume is 5.6% smaller. In the measured cell, the relaxed fractional coordinates put every atom but H within 0.18 Å of its measured place, and every H within 0.28 Å. A measured place of H is often rough, above all where it was found with X-rays, which hardly see H and put it too near the atom that it is bonded to.", "Measured: volume 11.33 Å³/atom (293 K, diffraction)."], "notes_on_the_results": {"notes": ["DFT reaches this structure both by itself and after a learned potential has taken the relaxation's first steps. No distortion of lower symmetry was looked for, except any that an order of spins or orbitals brings, so the crystal may be unstable against one.", "Its volume ends 6% smaller than in the measured structure from which it began. The calculation leaves out thermal and zero-point expansion.", "Through its 4 O and 2 Cl, Na shares faces with 2 Na, and corners with 2 C. Through its 1 O and 2 N, C shares corners with 2 Na.", "The strongest bonds, judged by their lengths, form chains, and the shortest contact between those is O–H at 1.83 Å. Between atoms other than H it is O–O at 2.75 Å.", "The formation energy is relative to bcc Na, graphite, O₂ molecules, N₂ molecules, H₂ molecules and Cl₂ molecules.", "Another structure of this formula, a measured one (COD 2016712) in space group Pmn2_1, is level with the crystal, and has nearly the same volume.", "No moments survive from a start with parallel spins.", "The band gap is indirect, from a point near k = (1, 0.4, 0) to Γ. The least direct gap lies at Γ. Here k is in the reciprocal axes of the conventional cell."]}, "run_times": {"relaxation_and_ground_state": ["The learned potential PET-MAD, first guess at the structure, which DFT may not use (26 atoms): 20 s on 4 vCPUs (AMD EPYC).", "r²SCAN+rVV10 single point, 2 runs (26 atoms, 36 k-points, spin-polarised): 10 to 11 s each on 16 vCPUs (AMD EPYC).", "r²SCAN+rVV10 relaxation, 3 runs (26 atoms): from 14 s (144 k-points, 2 steps) to 17 s (36 k-points, 9 steps) on 16 vCPUs (AMD EPYC), summing to 47 s.", "r²SCAN+rVV10 single point with band energies, 2 runs (26 atoms, 36 k-points): 7 s (bands at 14 k-points) and 13 s (bands at 86 k-points) on 16 vCPUs (AMD EPYC).", "Together these used 25 vCPU-minutes."]}}